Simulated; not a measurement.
{"formula": "SrRu2Ga2C", "space_group": "P4/mmm", "property": "relaxed structure and formation energy", "method": {"name": "r²SCAN", "program": "dft", "known_error": "On alloys and other crystals with few anions or none in our tests, it missed measured formation enthalpies by 0.05 eV per atom and volumes by 1.5% on average. Its competing phases and elements may have used one too. Put on one zero, their energies agreed within 0.13 meV per atom in nine of ten, but about one magnetic run in fifty ended in another state."}, "notes": ["A learned potential took the relaxation's first steps, and DFT finished it. No distortion of lower symmetry was looked for, except any that an order of spins or orbitals brings, so the crystal may be unstable against one.", "The hull is built from a list of measured and predicted phases of these elements, in the same method. Most of those were relaxed by a learned potential and then loosely by DFT, which in a few left the potential's cell as it was.", "In our tests the cohesive energies of 22 transition metals missed by 0.4 eV per atom on average, and a compound carries its elements' errors in proportion.", "The states at the Fermi level are averaged over about 0.1 eV.", "Our list of phases has no other structure of this formula, so none was compared."], "structure": {"cell": {"a": 4.1, "c": 5.77}, "sites": [["Sr", "1a", 0, 0, 0], ["Ru", "2e", 0, 0.5, 0.5], ["Ga", "2h", 0.5, 0.5, 0.2282], ["C", "1b", 0, 0, 0.5]], "relaxed_in": "r²SCAN", "before_relaxation": {"source": "a calculated one, made by putting other elements into a structure from the Materials Project or the Crystallography Open Database and relaxing it with the learned potential PET-OMat", "space_group": "P4/mmm", "cell": {"a": 4.118, "c": 5.841}, "sites": [["Sr", "1a", 0, 0, 0], ["Ru", "2e", 0, 0.5, 0.5], ["Ga", "2h", 0.5, 0.5, 0.2289], ["C", "1b", 0, 0, 0.5]]}}, "values": {"formation_energy_eV_per_atom": -0.355, "energy_above_hull_meV_per_atom": 0, "cohesive_energy_eV_per_atom": 4.97, "band_gap_eV": 0.0, "states_at_fermi_level_per_eV_per_atom": 0.23, "unenhanced_sommerfeld_coefficient_mJ_per_K2_per_mol_of_atoms": 0.54, "density_g_per_cm3": 7.56, "volume_Å3_per_atom": 16.16, "magnetic_order": "none", "dimensions_of_bonding": 3, "is_polar": false, "nearest_neighbours_Å": {"Ru–C": 2.05, "Ru–Ga": 2.58, "Sr–C": 2.88}, "neighbours": {"Sr": "2 C at 2.88 Å (180° apart), 8 Ga at 3.18 Å and 8 Ru at 3.54 Å", "Ru": "2 C at 2.05 Å (180° apart), 4 Ga at 2.58 Å, 4 Ru at 2.90 Å and 4 Sr at 3.54 Å", "Ga": "4 Ru at 2.58 Å, 1 Ga at 2.63 Å and 4 Sr at 3.18 Å [1 more Ga at 3.14 Å]", "C": "4 Ru at 2.05 Å and 2 Sr at 2.88 Å [CRu₄Sr₂ octahedron]"}, "lowest_mixture_of_other_formulas": [{"formula": "Sr2Ru2Ga2C", "space_group": "C2/m", "share_of_atoms": 0.467, "formation_energy_eV_per_atom": -0.374, "structure_is_from": "Alexandria"}, {"formula": "RuGa2", "space_group": "Fddd", "share_of_atoms": 0.25, "formation_energy_eV_per_atom": -0.439, "structure_is_from": "the Materials Project"}, {"formula": "SrGaC3", "space_group": "P6/mmm", "share_of_atoms": 0.167, "formation_energy_eV_per_atom": -0.289, "structure_is_from": "our own calculations"}, {"formula": "Ru", "share_of_atoms": 0.117}], "energy_above_that_mixture_meV_per_atom": -23}, "notes_on_the_results": {"notes": ["The formation energy is relative to fcc Sr (ferromagnetic in r²SCAN, unlike the real metal; the moments lower it by about 8 meV per atom), hcp Ru, α-Ga and graphite.", "No lower state came from starting with parallel spins.", "Its electrons could fill whole bands, but these overlap the next by at least 1.16 eV."]}, "run_times": {"relaxation_and_ground_state": ["The learned potential PET-MAD, first guess at the structure, which DFT may not use (6 atoms): 12 s on 4 vCPUs (AMD EPYC).", "r²SCAN single point, 5 runs (6 atoms): from 6 s (360 k-points, light settings) to 10 s (864 k-points) on 4 vCPUs (AMD EPYC), summing to 43 s.", "r²SCAN relaxation (6 atoms, 392 k-points, 6 steps): 18 s on 4 vCPUs (AMD EPYC).", "r²SCAN single point with band energies (6 atoms, 490 k-points, bands at 205 k-points): 12 s on 4 vCPUs (AMD EPYC).", "Together these used 5.7 vCPU-minutes."]}}